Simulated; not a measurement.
{"subject": "Segregation of Au in place of Si, at charge 0, to the Σ5 (001) twist boundary of Si (diamond)", "series": ["Guests in place of Si at the Σ5 (001) twist boundary of Si (diamond), in which the guest or its charge changes", "Au in place of Si, at charge 0, at the grain boundaries of Si (diamond), in which the boundary changes"], "method": "Plane-wave PAW r²SCAN, at a cutoff of 420 eV, with no spin–orbit coupling, zero-point energy or entropy. The periodic cell has 252 sites and one guest for every 1.48 nm² of the boundary, 12.2 Å from its images. Its size is fixed, and its second boundary is 15.7 Å away. The learned potential PET-MAD proposed forms at the boundary from 96 starts. r²SCAN relaxed 9 of those forms, mostly the likeliest to be lowest, and then 9 distortions of its lowest. The perfect crystal, in a cell of 216 sites, was searched likewise. Throughout, the perfect crystal included, the guest replaces one Si atom. It may prefer another sort of site, which isn't compared here. The boundary has more symmetry than the whole cell, so some of the forms that were relaxed may be near copies. Only the lowest of any that match is listed. A guest beside a vacancy wasn't tried, and a large one may lie lower there. Relaxations ran to 0.015 eV/Å, looser than the program's default, on 4 k-points with a Gaussian smearing of 0.01 eV. Each energy is a single point, with a search for lower electronic states, extrapolated to no smearing. The other cells' meshes are about as dense. The other methods are such single points on r²SCAN's lowest structures, scaled to their own volume of Si: HSE06 (330 eV, lengths × 0.999), DD-PBE0 (330 eV, lengths × 1.0024) and PBEsol (330 eV, lengths × 0.9978). DD-PBE0 is the dielectric-dependent hybrid, with 8.5% of exact exchange, from r²SCAN's ε∞ of the crystal. The hybrids' search is the program's lighter one, without its test of stability. Levels are one-electron energies, averaged over the k-points and counted from the perfect crystal's valence edge in the same method. Up to four near the gap are listed, if they lie in it or have a fifth of their weight near the guest. Neighbours are an element's atoms up to 1.25 times as far as its nearest. A Bader charge is left out where the program warned that the basins are ill-defined. A segregation energy is a form's energy less that of the guest's lowest form in the perfect crystal, so a negative one means that the boundary binds it. Whether the guest would dissolve or precipitate isn't tested.", "known_errors": "In our tests on 11 cases in semiconductors, twice the area moved the lowest segregation energy by 0.02 eV on average (5% of the mean size, and at most 0.15 eV). Harder searches on other potentials found a form over 0.05 eV lower, in the bulk or at the boundary, in none of 20 random cases.", "lab_check": "Too few measurements could be compared to pass or fail our segregation energies in semiconductors. The mean error of r²SCAN was 0.62 eV for 3 enthalpies in polycrystalline Si (52% of their size, with all of ours too weakly bound). The median of three of our higher-energy boundaries stood for a polycrystal.", "clean_boundary": {"method": "r²SCAN", "crystal": "diamond", "sigma": 5, "disorientation_deg": 36.87, "energy_J_m2": 0.833, "excess_volume_A": -0.2, "work_of_separation_J_m2": 2.68, "roomiest_hole_radius_A": 2.56, "roomiest_hole_radius_in_the_bulk_A": 2.36, "repeat_in_coincidence_cells": 1, "found_by": "A search of 7,243 trials on interatomic potentials, ranked by the learned PET-MAD, varied the grains' slide, the boundary's number of atoms and its repeat, at the crystal's composition. r²SCAN relaxed the lowest candidates, and this is the lowest of those that ended soundly, or the simplest that ties with it. Another form lies within 3% of its energy."}, "gap_of_the_perfect_crystal_eV": {"r²SCAN": 0.77, "HSE06": 1.13, "DD-PBE0": 0.99, "PBEsol": 0.47}, "in_the_perfect_crystal": [{"form": "in place of Si", "r²SCAN": {"site_without_the_guest": {"neighbours": "4 Si at a mean 2.36 Å", "Voronoi_volume_A3": 20.2}, "guest_to_neighbours_A": {"Si": [2.42, 2.42, 2.42, 2.42]}, "guest_Voronoi_volume_A3": 21.4, "largest_move_of_the_host_A": 0.06, "guest_Bader_charge_e": -1.17, "guest_Hirshfeld_moment_muB": 0.55, "cell_moment_muB": 3.0, "levels": [{"eV": 0.14, "filling": 1.0, "share_on_the_guest": 0.12, "share_within_3.2_A": 0.34}, {"eV": 0.5, "filling": 0.0, "share_on_the_guest": 0.17, "share_within_3.2_A": 0.48}, {"eV": 0.56, "filling": 0.0, "share_on_the_guest": 0.16, "share_within_3.2_A": 0.47}, {"eV": 0.59, "filling": 0.0, "share_on_the_guest": 0.16, "share_within_3.2_A": 0.47}]}, "HSE06": {"guest_Hirshfeld_moment_muB": 0.59, "levels": [{"eV": 0.15, "filling": 1.0, "share_on_the_guest": 0.11, "share_within_3.2_A": 0.33}, {"eV": 0.8, "filling": 0.0, "share_on_the_guest": 0.17, "share_within_3.2_A": 0.49}, {"eV": 0.86, "filling": 0.0, "share_on_the_guest": 0.17, "share_within_3.2_A": 0.49}, {"eV": 0.89, "filling": 0.0, "share_on_the_guest": 0.17, "share_within_3.2_A": 0.49}]}, "DD-PBE0": {"guest_Hirshfeld_moment_muB": 0.56}, "PBEsol": {"guest_Hirshfeld_moment_muB": 0.49}}], "at_the_boundary": [{"form": "in place of Si, 3.0 Å from the plane (the roomiest site)", "r²SCAN": {"site_without_the_guest": {"neighbours": "4 Si at a mean 2.37 Å", "Voronoi_volume_A3": 20.8}, "guest_to_neighbours_A": {"Si": [2.43, 2.44, 2.45, 2.46]}, "guest_Voronoi_volume_A3": 21.9, "largest_move_of_the_host_A": 0.26, "guest_Bader_charge_e": -1.05, "guest_Hirshfeld_moment_muB": 0.18, "cell_moment_muB": 1.0, "levels": [{"eV": 0.2, "filling": 1.0, "share_on_the_guest": 0.15, "share_within_3.2_A": 0.43}, {"eV": 0.56, "filling": 0.0, "share_on_the_guest": 0.15, "share_within_3.2_A": 0.45}, {"eV": 0.62, "filling": 0.0, "share_on_the_guest": 0.16, "share_within_3.2_A": 0.42}, {"eV": 0.71, "filling": 0.0, "share_on_the_guest": 0.15, "share_within_3.2_A": 0.4}], "segregation_energy_eV": -0.95}, "HSE06": {"guest_Hirshfeld_moment_muB": 0.19, "levels": [{"eV": 0.26, "filling": 1.0, "share_on_the_guest": 0.15, "share_within_3.2_A": 0.44}, {"eV": 0.87, "filling": 0.0, "share_on_the_guest": 0.15, "share_within_3.2_A": 0.46}, {"eV": 0.97, "filling": 0.0, "share_on_the_guest": 0.16, "share_within_3.2_A": 0.43}, {"eV": 1.06, "filling": 0.0, "share_on_the_guest": 0.15, "share_within_3.2_A": 0.41}]}, "DD-PBE0": {"guest_Hirshfeld_moment_muB": 0.18}, "PBEsol": {"guest_Hirshfeld_moment_muB": 0.16}}, {"form": "in place of Si, 2.9 Å from the plane", "r²SCAN": {"site_without_the_guest": {"neighbours": "4 Si at a mean 2.37 Å", "Voronoi_volume_A3": 20.8}, "guest_to_neighbours_A": {"Si": [2.43, 2.44, 2.45, 2.46]}, "guest_Voronoi_volume_A3": 21.9, "largest_move_of_the_host_A": 0.26, "guest_Bader_charge_e": -1.05, "guest_Hirshfeld_moment_muB": 0.18, "cell_moment_muB": 1.0, "levels": [{"eV": 0.2, "filling": 1.0, "share_on_the_guest": 0.15, "share_within_3.2_A": 0.43}, {"eV": 0.57, "filling": 0.0, "share_on_the_guest": 0.15, "share_within_3.2_A": 0.45}, {"eV": 0.61, "filling": 0.0, "share_on_the_guest": 0.16, "share_within_3.2_A": 0.43}, {"eV": 0.7, "filling": 0.0, "share_on_the_guest": 0.15, "share_within_3.2_A": 0.4}], "segregation_energy_eV": -0.93}}, {"form": "in place of Si, 2.9 Å from the plane", "r²SCAN": {"site_without_the_guest": {"neighbours": "4 Si at a mean 2.35 Å", "Voronoi_volume_A3": 20.6}, "guest_to_neighbours_A": {"Si": [2.41, 2.41, 2.43, 2.44]}, "guest_Voronoi_volume_A3": 22.0, "largest_move_of_the_host_A": 0.33, "guest_Bader_charge_e": -1.15, "guest_Hirshfeld_moment_muB": 0.18, "cell_moment_muB": 1.0, "levels": [{"eV": 0.11, "filling": 1.0, "share_on_the_guest": 0.15, "share_within_3.2_A": 0.42}, {"eV": 0.47, "filling": 0.0, "share_on_the_guest": 0.16, "share_within_3.2_A": 0.46}, {"eV": 0.81, "filling": 0.0, "share_on_the_guest": 0.11, "share_within_3.2_A": 0.31}, {"eV": 0.83, "filling": 0.0, "share_on_the_guest": 0.1, "share_within_3.2_A": 0.3}], "segregation_energy_eV": -0.87}}, {"form": "in place of Si, 3.0 Å from the plane", "r²SCAN": {"site_without_the_guest": {"neighbours": "4 Si at a mean 2.35 Å", "Voronoi_volume_A3": 20.6}, "guest_to_neighbours_A": {"Si": [2.41, 2.41, 2.43, 2.43]}, "guest_Voronoi_volume_A3": 22.0, "largest_move_of_the_host_A": 0.32, "guest_Bader_charge_e": -1.16, "guest_Hirshfeld_moment_muB": 0.18, "cell_moment_muB": 1.0, "levels": [{"eV": 0.11, "filling": 1.0, "share_on_the_guest": 0.15, "share_within_3.2_A": 0.42}, {"eV": 0.46, "filling": 0.0, "share_on_the_guest": 0.16, "share_within_3.2_A": 0.46}, {"eV": 0.8, "filling": 0.0, "share_on_the_guest": 0.11, "share_within_3.2_A": 0.31}, {"eV": 0.83, "filling": 0.0, "share_on_the_guest": 0.1, "share_within_3.2_A": 0.3}], "segregation_energy_eV": -0.86}}, {"form": "in place of Si, 1.8 Å from the plane (the tightest site)", "r²SCAN": {"site_without_the_guest": {"neighbours": "4 Si at a mean 2.33 Å", "Voronoi_volume_A3": 18.9}, "guest_off_that_site_A": 0.44, "guest_to_neighbours_A": {"Si": [2.37, 2.38, 2.44, 2.57, 2.67]}, "guest_Voronoi_volume_A3": 19.1, "largest_move_of_the_host_A": 0.3, "guest_Hirshfeld_moment_muB": 0.15, "cell_moment_muB": 1.0, "levels": [{"eV": -0.17, "filling": 1.0, "share_on_the_guest": 0.09, "share_within_3.2_A": 0.38}, {"eV": 0.06, "filling": 1.0, "share_on_the_guest": 0.13, "share_within_3.2_A": 0.47}, {"eV": 0.49, "filling": 0.0, "share_on_the_guest": 0.13, "share_within_3.2_A": 0.49}, {"eV": 0.87, "filling": 0.0, "share_on_the_guest": 0.08, "share_within_3.2_A": 0.37}], "segregation_energy_eV": -0.72}}, {"form": "in place of Si, 1.8 Å from the plane", "r²SCAN": {"site_without_the_guest": {"neighbours": "4 Si at a mean 2.34 Å", "Voronoi_volume_A3": 19.8}, "guest_to_neighbours_A": {"Si": [2.39, 2.4, 2.4, 2.42]}, "guest_Voronoi_volume_A3": 20.9, "largest_move_of_the_host_A": 0.22, "guest_Hirshfeld_moment_muB": 0.15, "cell_moment_muB": 1.0, "levels": [{"eV": 0.2, "filling": 1.0, "share_on_the_guest": 0.13, "share_within_3.2_A": 0.4}, {"eV": 0.48, "filling": 0.0, "share_on_the_guest": 0.14, "share_within_3.2_A": 0.42}, {"eV": 0.74, "filling": 0.0, "share_on_the_guest": 0.15, "share_within_3.2_A": 0.42}, {"eV": 0.84, "filling": 0.0, "share_on_the_guest": 0.14, "share_within_3.2_A": 0.39}], "segregation_energy_eV": -0.72}}], "lowest_form": {"segregation_energy_eV": {"r²SCAN": -0.95, "HSE06": -1.09, "DD-PBE0": -1.01, "PBEsol": -0.93}, "agreement": "The methods agree on the sign. In r²SCAN, HSE06, DD-PBE0 and PBEsol the boundary binds the guest. They span 0.16 eV, or 15% of the largest."}, "structure": {"about": "The lowest form at the boundary, relaxed in r²SCAN, in Å, from the guest outwards. The boundary is normal to z.", "cell": [[8.608, 8.608, 0.0], [-8.608, 8.608, 0.0], [1.537, -4.303, 33.903]], "atoms": "Au 0.00 0.00 0.00; Si -0.76 1.71 -1.56; Si -1.78 -1.02 1.33; Si 0.93 -1.65 -1.55; Si 1.42 -0.69 1.88; Si -2.23 0.99 2.32; Si 2.55 1.36 1.95; Si 1.70 -3.40 -0.18; Si -3.49 -1.63 -0.14; Si -1.45 3.56 -0.30; Si -0.84 -2.46 -2.85; Si -2.55 0.95 -2.88; Si 2.64 -0.76 -2.89; Si 3.10 -2.21 1.20; Si 0.92 2.61 -2.90; Si 3.59 1.89 -0.08; Si -0.50 1.49 3.83; Si -1.40 -2.96 2.59; Si 0.61 -0.50 4.12; Si 1.07 2.93 2.89; Si -3.09 2.77 1.06; Si 0.09 -4.25 1.29; Si -2.53 -3.35 -1.48; Si -4.26 0.13 -1.47; Si 0.11 4.36 1.27; Si 4.32 0.12 -1.49; Si 2.62 3.49 -1.49; Si -1.68 -0.78 -4.23; Si 1.79 0.93 -4.29; Si 4.98 -1.66 -0.15; Si -0.94 -2.18 4.72; Si -1.48 -5.08 -0.24; Si -4.95 1.93 -0.07; Si 1.74 5.22 -0.17; Si -4.20 0.94 3.53; Si 0.04 0.06 -5.61; Si 4.34 0.88 3.47; Si 3.56 -2.97 3.33; Si 2.63 -5.11 -1.48; Si 0.02 -4.25 -4.16; Si -5.47 -2.12 1.16; Si 3.51 -2.53 -4.19; Si -2.57 5.27 -1.48; Si -3.41 2.66 -4.24; Si -3.20 4.24 2.92; Si 0.01 4.36 -4.21; Si -3.25 -4.38 2.92; Si 5.45 2.74 1.06; Si 3.98 -1.06 4.67; Si 2.17 -0.24 5.90; Si -1.38 5.70 2.51; Si -1.49 1.89 5.92; Si -3.32 2.73 4.75; Si -5.93 1.50 2.02; Si 1.06 -5.66 2.91; Si 2.05 -4.28 4.54; Si 2.05 4.34 4.51; Si -4.61 -1.03 4.66; Si -5.97 -0.78 -2.85; Si 1.76 -3.39 -5.51; Si -5.06 -2.91 3.30; Si -4.25 4.35 -2.84; Si -3.38 -1.69 -5.56; Si 0.94 -6.03 -2.85; Si 6.31 0.93 2.28; Si 4.37 4.35 -2.82; Si 6.11 0.91 -2.81; Si -0.87 6.10 -2.89; Si -1.69 3.51 -5.61; Si -2.87 -1.69 6.00; Si 3.54 1.81 -5.60; Si 6.76 -1.03 1.14; Si 0.46 -3.44 6.02; Si -5.10 -2.53 -4.17; Si -0.70 -6.94 -1.42; Si 0.89 6.89 -1.57; Si 0.92 -1.70 -6.92; Si 5.24 2.64 -4.18; Si -0.82 1.79 -6.96; Si -7.07 -0.47 1.78; Si 5.21 2.68 4.72; Si -2.16 0.08 7.31; Si -1.68 -5.10 -5.57; Si 1.29 -1.76 7.42; Si -5.10 1.81 -5.63; Si 1.76 5.23 -5.52; Si 5.23 -1.69 -5.56; Si 3.60 3.52 6.06; Si 0.44 5.18 5.97; Si 2.86 1.65 7.25; Si -0.93 6.46 4.65; Si -4.20 0.03 -6.89; Si -0.55 -7.13 3.78; Si -6.81 0.91 -4.27; Si -0.48 3.48 7.29; Si 6.94 -0.78 -4.23; Si -2.56 -3.39 -6.97; Si 4.42 0.04 -6.89; Si 2.61 3.55 -6.93; Si 0.00 8.41 -0.04; Si 5.76 -1.69 5.97; Si 2.67 -0.77 -8.21; Si -6.45 -0.21 5.85; Si 3.62 -5.09 6.07; Si -2.51 0.87 -8.30; Si -0.77 -2.60 -8.30; Si -0.47 -0.82 8.68; Si 0.92 2.63 -8.31; Si -0.50 -5.15 7.29; Si -7.98 -0.47 4.03; Si -3.91 -3.40 7.31; Si -1.52 -6.72 5.87; Si -2.56 5.22 -6.99; Si 1.21 2.56 8.66; Si 4.72 -3.39 7.31; Si -3.96 0.88 8.63; Si 3.04 -2.56 8.74; Si 6.44 0.09 7.30; Si -0.81 -6.81 -6.94; Si -1.46 -0.83 -9.63; Si 1.83 0.91 -9.61; Si 0.93 6.91 -6.93; Si 4.65 0.88 8.63; Si -6.02 3.55 -6.95; Si -2.21 -4.30 8.67; Si -2.20 4.32 8.67; Si 0.37 0.88 10.06; Si -5.94 -0.77 -8.22; Si -0.76 6.01 -8.31; Si 0.90 -5.98 -8.32; Si 0.04 8.66 -5.60; Si 6.11 0.88 -8.29; Si 4.26 4.44 -8.35; Si -4.36 4.45 -8.36; Si -1.35 -2.56 10.02; Si 2.87 -6.96 7.24; Si -3.61 2.57 -9.53; Si -7.32 -1.75 7.37; Si -0.10 4.20 -9.71; Si 3.55 -2.29 -9.74; Si 1.21 -6.06 8.65; Si -0.11 -4.41 -9.71; Si -5.59 -2.55 8.72; Si -3.09 2.60 10.01; Si 3.86 -0.82 10.07; Si 0.45 -0.36 -10.94; Si 5.00 2.56 -9.53; Si 2.12 4.30 10.01; Si 2.12 -4.32 10.00; Si -4.76 -0.82 10.06; Si -5.06 -2.30 -9.74; Si -3.23 -1.49 -10.93; Si -1.95 3.36 -10.85; Si 2.11 0.03 11.39; Si -1.37 1.74 11.38; Si 3.44 1.74 -11.06; Si -6.78 0.91 -9.61; Si 0.39 -3.43 11.36; Si 2.01 -2.03 -11.56; Si 8.14 -0.82 8.66; Si -3.05 -1.70 11.42; Si -3.09 -6.02 10.01; Si -1.96 -5.25 -10.85; Si -5.17 1.74 -11.07; Si -1.46 7.79 -9.63; Si 0.86 -4.00 -11.80; Si 0.39 5.18 11.36; Si 3.82 3.46 11.40; Si 7.26 -2.55 10.02; Si 0.37 -7.74 10.05; Si 0.86 4.61 -11.80; Si 5.57 -1.70 11.42; Si -3.68 0.40 -12.29; Si -2.81 -3.45 -12.07; Si 1.25 -1.70 12.74; Si -1.84 1.84 -12.68; Si -2.18 0.03 12.76; Si 3.82 -5.15 11.40; Si -0.01 0.40 -13.08; Si -6.50 0.03 11.39; Si -0.50 3.46 12.72; Si 2.96 1.74 12.75; Si 4.93 0.40 -12.29; Si 2.46 3.14 -12.68; Si -1.36 -6.87 11.37; Si -2.81 5.16 -12.07; Si -3.22 7.12 -10.93; Si 2.02 6.57 -11.56; Si 0.46 8.25 -10.94; Si -0.49 -5.15 12.72; Si -0.88 -3.45 -13.30; Si -3.93 -3.42 12.78; Si 4.67 -3.42 12.78; Si -0.45 -0.83 14.13; Si 2.91 -2.04 -13.81; Si -0.88 5.15 -13.30; Si 6.44 0.03 12.77; Si 1.22 2.59 14.08; Si -6.15 3.14 -12.69; Si 1.48 1.73 -14.30; Si 6.77 1.84 -12.68; Si -0.46 -1.49 -14.44; Si -3.91 0.89 14.09; Si 2.95 -2.53 14.13; Si 2.96 -6.88 12.75; Si -7.36 -1.70 12.74; Si 4.70 0.89 14.09; Si 4.06 4.60 -13.57; Si -2.19 -4.29 14.12; Si -1.73 3.35 -14.51; Si -4.14 -0.37 -14.43; Si -4.54 4.61 -13.57; Si 4.47 -0.37 -14.43; Si 1.22 -6.02 14.08; Si -5.66 -2.53 14.14; Si -1.73 -5.26 -14.52; Si 0.42 0.89 15.51; Si 2.91 6.57 -13.81; Si -1.33 -2.55 15.46; Si 1.37 -2.31 -15.63; Si -0.01 9.01 -13.08; Si -2.22 -0.84 -15.74; Si -3.07 2.59 15.46; Si 3.86 -0.79 15.49; Si -0.09 2.55 -15.84; Si -7.13 1.73 -14.31; Si 3.09 0.89 -15.76; Si 6.41 -4.29 14.12; Si -0.46 7.12 -14.44; Si 2.04 -4.29 15.41; Si 2.04 4.31 15.41; Si -4.75 -0.79 15.49; Si 8.16 -0.83 14.13; Si -3.58 4.18 -15.66; Si -5.52 0.89 -15.76; Si -3.07 -6.02 15.47; Si 1.37 6.30 -15.63; Si 5.02 4.18 -15.66; Si -1.38 1.68 16.84; Si 2.21 0.12 16.90; Si 0.36 -3.45 16.82; Si -3.05 -1.70 16.85; Si 7.27 -2.55 15.47; Si 0.42 -7.72 15.51; Si 0.36 5.16 16.82; Si -2.22 7.77 -15.74; Si 5.55 -1.70 16.85; Si 3.79 -5.09 16.75; Si -4.82 -5.09 16.75; Si -8.69 2.55 -15.84; Si -1.38 -6.93 16.84; Si 2.21 -8.48 16.90"}, "run_times": ["relaxations with the learned potential PET-MAD, which propose the guest's sites, 2 runs (216 to 252 atoms): 67 to 317 s each on 16 vCPUs (AMD EPYC).", "r²SCAN relaxation (216 atoms): 128 s on 8 vCPUs (AMD EPYC).", "r²SCAN relaxation, 2 runs (216 to 252 atoms): 117 to 522 s each on 16 vCPUs (AMD EPYC).", "r²SCAN relaxation, 17 runs (216 to 252 atoms): 15 to 120 s each on one H200.", "r²SCAN relaxation, 5 runs (216 to 252 atoms): 54 to 89 s each on one H100.", "r²SCAN single point, with a search for lower electronic states, in the DFT code, 2 runs (216 atoms): 161 to 621 s each on 16 vCPUs (AMD EPYC).", "r²SCAN band edges of the perfect crystal (2 atoms): 3 s on 16 vCPUs (AMD EPYC).", "HSE06 stresses of the perfect crystal, for its lattice, in the DFT code (2 atoms): 7 s on 16 vCPUs (AMD EPYC).", "HSE06 single point, with a search for lower electronic states, in the DFT code, 2 runs (216 to 252 atoms): 29 to 45 s each on one H100.", "HSE06 single point, with a search for lower electronic states, in the DFT code, 2 runs (216 to 252 atoms): 25 to 37 s each on one H200.", "HSE06 band edges of the perfect crystal (2 atoms): 6 s on 16 vCPUs (AMD EPYC).", "r²SCAN electronic permittivity of the perfect crystal (2 atoms): 3 s on 16 vCPUs (AMD EPYC).", "DD-PBE0 stresses of the perfect crystal, for its lattice, in the DFT code (2 atoms): 12 s on 16 vCPUs (AMD EPYC).", "DD-PBE0 single point, with a search for lower electronic states, in the DFT code, 3 runs (216 to 252 atoms): 26 to 39 s each on one H200.", "DD-PBE0 band edges of the perfect crystal (2 atoms): 7 s on 16 vCPUs (AMD EPYC).", "PBEsol stresses of the perfect crystal, for its lattice, in the DFT code (2 atoms): 3 s on 16 vCPUs (AMD EPYC).", "PBEsol single point, with a search for lower electronic states, in the DFT code, 2 runs (216 atoms): 277 to 965 s each on 8 vCPUs (AMD EPYC).", "PBEsol band edges of the perfect crystal (2 atoms): 5 s on 16 vCPUs (AMD EPYC).", "r²SCAN single point, with a search for lower electronic states, in the DFT code, 5 runs (252 atoms): 17 to 39 s each on one H200.", "r²SCAN single point, with a search for lower electronic states, in the DFT code, 2 runs (252 atoms): 36 to 43 s each on one H100.", "DD-PBE0 single point, with a search for lower electronic states, in the DFT code (252 atoms): 37 s on one H100.", "PBEsol single point, with a search for lower electronic states, in the DFT code, 2 runs (252 atoms): 16 to 26 s each on one H200."]}